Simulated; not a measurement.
{"formula": "TiTcBe4", "space_group": "F-43m", "property": "Bader charges", "method": {"name": "r²SCAN, with Bader's analysis of the density", "program": "our DFT code", "known_error": "In our tests on over 100 crystals, our DFT code's and VASP's mean charges of an element differed by 0.01 e in the median, and by about 0.3 e at most, in perchlorates, where our DFT code's match a calculation with all the electrons."}, "notes": ["A Bader charge is not an oxidation state: in a salt it's usually smaller, and in an alloy it also counts how the atoms share the space.", "Our own script averages the atoms' charges, and gives any maximum of the density on a bond between two like atoms of a non-metal or metalloid to those atoms.", "Electrons between the atoms, as in an electride, count as an atom's unless the density has a maximum there."], "caution": "Some of these results are doubtful; see the notes after them.", "values": {"mean_charges_e": {"Ti": 1.34, "Tc": -2.39, "Be": null}, "mean_basin_volumes_Å3": {"Ti": 9.4, "Tc": 23.8, "Be": 6.4}, "electrons_outside_the_atoms_per_formula_unit": null}, "structure": {"cell": {"a": 6.254}, "sites": [["Ti", "4a", 0, 0, 0], ["Tc", "4c", 0.25, 0.25, 0.25], ["Be", "16e", 0.6236, 0.6236, 0.6236]], "relaxed_in": "r²SCAN", "starting_structure": "a calculated one from the Open Quantum Materials Database"}, "ground_state": {"method": "r²SCAN", "program": "our DFT code", "energy_above_hull_meV_per_atom": 0, "magnetic_order": "ferromagnetic", "kind_of_order_is_decided_in_this_method": false}, "notes_on_the_results": {"notes": ["The density has maxima away from the nuclei, whose 0.65 electrons per formula unit belong to no atom.", "Some are so faint that a small change of the density could remove them. Be has +0.42 e with them and about +0.26 without, so its charge is not settled.", "The basins leave out 4% of the cell, where the density is under 0.001 electrons per bohr³ or belongs to no atom.", "The remaining notes are on the crystal's structure and ground state.", "The magnetic order is undecided, since the lowest states are too close to rank with confidence. DFT often gives a metal weak moments that the real one lacks, so this one's may not be real."]}, "run_times": {"this_property": ["Our DFT code, r²SCAN single point with Bader charges (6 atoms, 11×11×11 k-mesh, spin-polarised): 54 s on 4 vCPUs (Intel Xeon)."]}}